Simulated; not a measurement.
{"formula": "Mg3Al2", "space_group": "P4_132", "property": "orbital make-up of the electronic states", "method": {"name": "r²SCAN, with Löwdin's projections of the states", "program": "our DFT code", "known_error": "In our tests on 61 crystals, our DFT code and VASP agreed within 0.05 eV on a centre and 1 point on a share nine times in ten, but another choice of orbitals often changes a share by 10 to 60% of itself, and typically moves a centre by 0.1 eV, or by 0.3 for an early metal's d and 0.7 for a metal's p."}, "notes": ["Our DFT code projects the states on free atoms' orbitals, made orthogonal by Löwdin's method, and our own script averages over energy, so counts and shares are approximate.", "A shell's centre is the mean energy of the middle 80% of its filled states, over all its element's atoms, and its marks are the means around their 10% and 90% points. Its count includes its share of the bonds, so a formally empty shell has one too.", "Energies are from the Fermi level, and states are counted down to −17 eV. A shell may have gaps between its marks, so its centre is a mean and needn't be a level. Weight in a distant band can pull a mark far out, and the centre too.", "Densities of states are of both spins, and are converged to about 5%, except beside narrow peaks and in dips. Those at the Fermi level are averaged over about 0.1 eV, so beside a steep edge they take in its tail."], "caution": "Some of these results are doubtful; see the notes after them.", "structure": {"cell": {"a": 7.334}, "sites": [["Mg", "12d", 0.125, 0.2042, 0.4542], ["Al", "8c", 0.068, 0.068, 0.068]], "relaxed_in": "r²SCAN", "starting_structure": "a calculated one from the Open Quantum Materials Database"}, "values": {"filled_shells": {"Al 3p": {"electrons_per_atom": 3.0, "centre_eV": -3.37, "lower_mark_eV": -6.6, "upper_mark_eV": -0.8}}, "states_at_the_fermi_level_per_eV_per_atom": 0.33, "mean_states_per_eV_per_atom_in_ranges_from_the_fermi_level": {"−1.5 to 0 eV": 0.34, "−0.3 to 0 eV": 0.35, "0 to 0.3 eV": 0.4, "0 to 1.5 eV": 0.42}, "shares_at_the_fermi_level_percent": {"Al 3p": 35, "the rest": 65}, "states_at_the_fermi_level_per_eV_per_atom_of_its_element": {"Al 3p": 0.29}}, "ground_state": {"method": "r²SCAN", "program": "our DFT code", "energy_above_hull_meV_per_atom": 0, "magnetic_order": "none"}, "notes_on_the_results": {"notes": ["Within 1.5 eV of the Fermi level the density of states, per eV and atom and averaged over about 0.1 eV, is highest (0.53) at +1.40 eV. Within 1.5 eV of the Fermi level it is lowest (0.27) at −1.10 eV.", "The rest of the states lies in shells that aren't named, such as most elements' outer s, or in no orbital, as between the atoms. At the Fermi level it is so large that the named shells are a poor description. Most metals' empty p shells aren't projected on, so their neighbours' counts and shares take in part of that weight."]}, "run_times": {"this_property": ["Our DFT code, r²SCAN single point with density of states (20 atoms, 5×5×5 k-mesh, 9×9×9 k-mesh for the density of states): 19 s on 16 vCPUs (AMD EPYC)."]}}